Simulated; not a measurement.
{"formula": "LiGaSiO4", "space_group": "Pna2_1", "property": "Pockels effect", "method": {"name": "r²SCAN perturbation theory for χ⁽²⁾, the Raman tensors, the Born charges and the vibrations at Γ, in a clamped cell at 0 K and at low optical frequency", "program": "The DFT code, with our own scripts for combining those by Veithen, Gonze and Ghosez's formula", "known_error": "In our tests on ten bulk crystals with gaps over 1.5 eV in r²SCAN, a main entry was typically 16% from the measured one and 0.6 to 1.3 times it, but three or four times off against films of AlN and GaN, and other entries were rougher."}, "notes": ["r is in Voigt's notation, with x, y and z along a, b and c. Symmetry gives the entries that aren't listed, and all change sign in the inverted crystal.", "Each largest value is over all polarisations of the light and directions of the field. The field's sense, which isn't given, is the one that makes r positive, and its parts' signs follow that.", "A field E changes the refractive index n by −n³rE/2.", "The remaining notes are on the crystal's structure and ground state.", "The gap in r²SCAN is typically 20 to 30% too narrow, by our tests."], "values": {"largest_r_pm_per_V": 0.37, "largest_n3r_pm_per_V": 1.61, "largest_n3r_over_the_permittivity_along_the_field_pm_per_V": 0.29, "of_the_largest_r": {"light_polarised": "along c", "field": "along c", "electrons_part_pm_per_V": -0.15, "ions_part_pm_per_V": 0.52, "clamped_permittivity_along_the_field": 5.56, "vibrations_that_give_most": [{"frequency_cm-1": 542, "part_pm_per_V": 0.59, "kinetic_energy": "89% on O"}, {"frequency_cm-1": 425, "part_pm_per_V": -0.33, "kinetic_energy": "49% on O, 35% on Li and 12% on Si"}]}, "r_pm_per_V": {"r33": 0.37, "r23": 0.24, "r13": 0.14, "r42": -0.08, "r51": 0.04}, "electrons_parts_pm_per_V": {"r33": -0.15, "r23": 0.16, "r13": 0.09, "r42": 0.16, "r51": 0.09}, "ions_parts_pm_per_V": {"r33": 0.52, "r23": 0.08, "r13": 0.05, "r42": -0.24, "r51": -0.04}, "refractive_indices_for_light_polarised": {"along a": 1.634, "along b": 1.607, "along c": 1.631}}, "structure": {"cell": {"a": 10.106, "b": 6.632, "c": 4.965}, "sites": [["Li", "4a", 0.1486, 0.0096, 0], ["Ga", "4a", 0.1702, 0.5103, 0.0036], ["Si", "4a", 0.0925, 0.2701, 0.5047], ["O", "4a", 0.0651, 0.7333, 0.9389], ["O", "4a", 0.1194, 0.2796, 0.8285], ["O", "4a", 0.1592, 0.0627, 0.3914], ["O", "4a", 0.1682, 0.4613, 0.3678]], "relaxed_in": "r²SCAN", "starting_structure": "a calculated one from the Materials Cloud three-dimensional crystals database, as copied in the data set Massive Atomic Diversity"}, "ground_state": {"method": "r²SCAN", "program": "dft", "energy_above_hull_meV_per_atom": 25, "magnetic_order": "none"}, "notes_on_the_results": {"notes": ["The electrons' response keeps r²SCAN's own gap, which is about 5.0 eV on its k-mesh, though a mesh can miss the band edges. The cell is clamped, as above its acoustic resonances, so the part that a piezoelectric strain adds is left out.", "The product n³r is largest for about the same light and field as r.", "The ratio of n³r to the clamped permittivity along the field is largest for about the same light and field as r.", "The remaining notes are on the crystal's structure and ground state.", "The crystal lies 25 meV per atom above another structure of this formula, a measured one (COD 8104244) in space group R3."]}, "run_times": {"this_property": ["r²SCAN DFPT Raman tensors and χ⁽²⁾ with their ground state (28 atoms, 24 k-points, further k-points of its own for the field's response): 51 s on 16 vCPUs (AMD EPYC).", "r²SCAN DFPT Γ-point phonons, permittivity and Born charges with their ground state (28 atoms, 36 k-points, further k-points of its own for the field's response): 54 s on 16 vCPUs (AMD EPYC).", "Together these used 28 vCPU-minutes."]}}